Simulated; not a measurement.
{"formula": "IrF3", "space_group": "R-3c", "property": "thermal expansion", "method": {"name": "the quasi-harmonic approximation to first order (Grüneisen's relation), by finite displacements in r²SCAN", "program": "The DFT code for the forces and stresses, with our own scripts for the phonons and their sums", "known_error": "In our test of r²SCAN on 31 insulators without moments, mostly simple and all bonded in three dimensions, the mean coefficient near 300 K was typically 9% from the measured one, and nine in ten were within 20%, while the seven whose axes were compared, all uniaxial, were typically 1 × 10⁻⁶/K off along an axis and 4 at worst, which a crystal that expands more may exceed."}, "notes": ["The phonons are frozen waves at 2 special wavevectors, in supercells of up to 32 atoms, with the crystal pulled and pushed by up to 0.8%.", "The modes and the stiffness are kept as at 0 K, so above 300 K a real crystal's coefficient usually rises further than these do.", "The full quasi-harmonic approximation, which lets the crystal soften as it swells and here, as a simplification, takes each frequency as a straight line in the strain, tends to overshoot in insulators.", "The listed modes are at the volume of 0 K, and their Grüneisen parameters are for pressure from all sides. A single mode's is less sure than a group's, above all at a low frequency.", "Left out are defects, melting and other changes of phase, and any anharmonicity beyond the modes' shift with strain.", "A mean coefficient is over the directions, and at one temperature unless a range is named. The bulk moduli are Reuss's bound. Those at 0 and 300 K are the static lattice's at those temperatures' volumes, so they have only the softening that comes from swelling. The modes are grouped by frequency, and their Grüneisen parameters are weighted by heat capacity. Those, the thermal pressures and any compliances are at the volume of 0 K with zero-point motion, and the mean coefficient is the thermal pressure over three times the modulus there.", "Wavevectors q are in the reciprocal axes of the conventional cell.", "The values leave out spin–orbit coupling.", "The remaining notes are on the crystal's structure and ground state.", "In our tests on compounds of Rh, Ir, Pd, Pt or Au with oxygen or a halogen, the gap in r²SCAN was typically 30 to 50% narrower than HSE06's, which may itself be too wide."], "caution": "Some of these results are doubtful; see the notes after them.", "values": {"mean_linear_expansion_at_300_K_1e-6_per_K": 10.8, "expansion_by_axis_at_300_K_1e-6_per_K": {"a": 7.0, "b": 7.0, "c": 18.5}, "thermal_pressure_by_axis_at_300_K_MPa_per_K": {"a": 2.0, "b": 2.0, "c": 2.6}, "compliances_at_0_K_per_TPa": {"S11 + S12": 16.2, "S13": -9.6, "S33": 21.8}, "mean_linear_expansion_by_temperature_1e-6_per_K": {"100 K": 4.4, "200 K": 8.7, "300 K": 10.8, "400 K": 11.9, "500 K": 12.4, "700 K": 13.0, "1000 K": null, "1300 K": null}, "mean_linear_expansion_from_300_to_1000_K_1e-6_per_K": null, "fully_quasi_harmonic_expansion_at_300_K_1e-6_per_K": 11.3, "mean_gruneisen_parameter_at_300_K": 0.76, "mean_frequency_by_third_of_the_modes_cm-1": {"lowest": 125, "middle": 302, "highest": 534}, "gruneisen_parameter_by_third_of_the_modes": {"lowest": 0.6, "middle": 1.0, "highest": 0.7}, "part_of_mean_expansion_by_third_of_the_modes_1e-6_per_K": {"lowest": 3.5, "middle": 4.9, "highest": 2.5}, "thermal_pressure_at_300_K_MPa_per_K": 2.1, "zero_point_swelling_percent_of_volume": 0.95, "volume_at_300_K_Å3_per_atom": 12.27, "density_at_300_K_g_per_cm3": 8.43, "static_bulk_modulus_GPa": 67, "bulk_modulus_at_0_K_GPa": 64, "bulk_modulus_at_300_K_GPa": 62, "heat_capacity_at_constant_pressure_at_300_K_J_per_K_mol_atoms": 20.1, "specific_heat_at_300_K_J_per_g_K": 0.323, "calculated_wavevectors": [{"at": "q = (0, 0, 3/4)", "percent_of_zone": 25.0, "modes_as_cm-1_and_gruneisen_parameter": [[49, -0.2], [49, -0.2], [63, 0.7], [151, 1.0], [151, 1.0], [181, 0.85], [195, 0.98], [195, 0.98], [218, 0.72], [218, 0.72], [218, 0.5], [219, 0.71], [355, 1.57], [364, 0.94], [364, 0.94], [426, 1.15], [436, 0.82], [436, 0.82], [548, 0.69], [548, 0.69], [566, 0.56], [578, 0.59], [578, 0.59], [590, 0.62]]}, {"at": "q = (0, 1/2, 1/4)", "percent_of_zone": 75.0, "modes_as_cm-1_and_gruneisen_parameter": [[70, 0.4], [85, 0.7], [96, 0.5], [131, 0.9], [144, 0.7], [151, 0.5], [158, 0.7], [162, 0.6], [182, 0.52], [243, 1.11], [250, 0.92], [261, 1.03], [339, 1.12], [352, 1.06], [377, 1.3], [419, 0.78], [437, 0.78], [456, 1.0], [545, 0.68], [549, 0.71], [556, 0.69], [573, 0.58], [577, 0.55], [579, 0.58]]}]}, "measured": ["Measured: volume 12.13 Å³/atom (diffraction)."], "structure": {"cell": {"a": 4.94, "c": 13.723}, "sites": [["Ir", "6b", 0, 0, 0], ["F", "18e", 0.3301, 0, 0.25]], "relaxed_in": "r²SCAN", "starting_structure": "a measured one from the Crystallography Open Database"}, "ground_state": {"method": "r²SCAN", "program": "dft", "energy_above_hull_meV_per_atom": 0, "magnetic_order": "none"}, "notes_on_the_results": {"notes": ["As a check, a set that samples the zone more coarsely (one special wavevector, in a supercell of 16 atoms) gives a mean coefficient of 10.9 × 10⁻⁶/K and a mean Grüneisen parameter of 0.77, both at 300 K. Along an axis the two sets' coefficients differ by up to 2.8 × 10⁻⁶/K. Both sets were chosen by the learned potentials PET-OMAD and PET-MAD, which give 11.2 and 13.4 × 10⁻⁶/K for the mean coefficient at 300 K, on structures that the potentials relaxed and DFT didn't.", "By 1000 K its length along an axis has changed by over 1.7%, beyond which this first-order theory isn't trusted. At face value, and if the crystal stays solid, its mean coefficients in 10⁻⁶/K are 13.3 at 1000 K, 13.4 at 1300 K and an average of 12.6 from 300 to 1000 K, none of which is counted as a result.", "In the coarser set of wavevectors, the Grüneisen parameters of the groups of modes differ by up to 0.07, and their mean frequencies by up to 4%.", "Modes with a negative Grüneisen parameter cancel under 1% of what the rest adds to the mean coefficient. In the coarser set that share is 0%.", "In DFT the crystal has no imaginary mode at the wavevectors that were calculated for these numbers, near the volume that zero-point motion gives it. It is stable throughout the zone in the learned potentials PET-OMAD, PET-MAD and PET-OMat, on structures that the potentials relaxed and DFT didn't.", "A separate calculation of its harmonic spectrum, by frozen waves, found no imaginary mode at its own wavevectors."]}, "run_times": {"this_property": ["The learned potential PET-OMAD, relaxation, and quasi-harmonic phonons in supercells (8-atom unit cell): 95 s on 4 vCPUs (AMD EPYC).", "The learned potential PET-MAD, relaxation, and quasi-harmonic phonons in supercells (8-atom unit cell): 2.1 min on 4 vCPUs (AMD EPYC).", "The learned potential PET-OMat, relaxation, and quasi-harmonic phonons in supercells (8-atom unit cell): 94 s on 4 vCPUs (AMD EPYC).", "r²SCAN single point, 12 runs (8 atoms, 245 k-points): 6 to 7 s each on 4 vCPUs (Intel Xeon), summing to 78 s.", "r²SCAN single point, 56 runs: from 6 s (16 atoms, 120 k-points) to 58 s (32 atoms, 70 k-points) on 16 vCPUs, summing to 21 min.", "Together these used 6.1 vCPU-hours."]}}